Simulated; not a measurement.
{"film": "amorphous Ta₂O₅", "guest": "Fe", "method": "Plane-wave PAW DFT in our DFT code, at Γ, in fixed periodic cells with one added atom of the guest. Many starts were proposed by a learned potential, and r²SCAN found every structure here, with a cutoff of 330 eV, coarse grids and a held total spin. Energies are single points at those structures, with a free spin and the program's search for lower electronic states, in r²SCAN, r²SCAN+rVV10 and PBEsol at 570 eV, and in HSE06 and DD-PBE0 at 510 eV. (The cutoffs are smooth, and the program's warnings quote their upper ends, 10% higher.) Another method may prefer another site, spin or path than r²SCAN's. DD-PBE0 is PBE0 with 1/ε∞ of exact exchange, here 0.23. A full shell with a wide gap was tested for a magnetic state only in r²SCAN. There is no spin–orbit coupling, and no thermal or zero-point term. A cell's highest filled and lowest empty Kohn–Sham levels are given where they lie at the guest, shifted for its images, which can put them outside the gap.", "cells": "The film is modelled by 6 periodic cells, with no surface, which were chosen from 8 for a low energy and a wide gap. First the learned potential PET-MAD-S 1.6 quenched them from the melt at a median rate of about 70 K/ps, with springs to keep hot anions from pairing. r²SCAN, in an earlier build of our DFT code, then aged each by keeping whichever of over 100 local disturbances lowered it, and r²SCAN+rVV10 relaxed it to zero stress. This record uses 3 of them.", "check_against_measurements": "We found no measured energy of solution or charge level to check these against. Ten ions' bonds in silica, two silicate glasses and As₂Se₃ were a mean of 3.7% from those in X-ray absorption, and mostly too long, which missed our mark of 3%. The measured ions have compensating charges nearby, which these lack, and six are in a glass of another composition.", "known_errors": "Cells scatter by a median 0.14 eV, and in 10 trials another seed's first search moved the stablest energy by a mean of 0.15 eV (each about 6% of a typical one), and at worst by 0.65 eV. In cells four times as large, 9 energies at charge +1 moved by a mean of 0.02 eV (about 1%), 16 at +2 by 0.10 eV (2%), and 10 at higher charges by 0.25 eV (5%), and at worst by 0.53 eV. About a tenth of charged sites have a potential that is centred away from the guest, and can be further off. VASP's r²SCAN, at the same structures, differed from 21 energies of solution by a mean of 0.04 eV (1.5%). A search twice as hard found a site over 0.1 eV lower for 16 of 81 charges, and ended that much higher for 3. Real films have rarer and deeper sites, and other defects, than a few small cells do, and their density may differ.", "film_alone": {"atoms_in_a_cell": {"O": 75, "Ta": 30}, "density_g_per_cm3": 7.82, "r²SCAN_permittivity_at_Γ_as_a_median_of_three_cells": {"static": 22.33, "optical": 4.35}, "gap_at_Γ_eV": {"r²SCAN": 3.74, "r²SCAN+rVV10": 3.73, "PBEsol": 3.27, "HSE06": 4.81, "DD-PBE0": 5.39}}, "definitions": "An energy of solution is that of moving one atom from its own crystal (ferromagnetic bcc Fe, relaxed in each semilocal method on a dense mesh), or from the vacuum, to the lowest site found in a cell. Any electrons go to or from the middle of that method's gap. A real contact sets another Fermi level, and each eV higher adds the charge × 1 eV, so a negative energy needn't mean that the metal dissolves. A charge is the whole cell's, and needn't be the guest's oxidation state. Its images are corrected by Kumagai and Oba's scheme. Charges from −1 to +3 were tried. A learned potential relaxed over 100 starts in a cell, in its voids and its bonds, and at each charge r²SCAN relaxed the lowest few and some others. In cell 1 r²SCAN also started from low sites found there for Rh, Sn and Ge. In cell 2 r²SCAN also started from low sites found there for V, Ge and Ni. In cell 3 r²SCAN also started from low sites found there for W, Cr and Ir. The guest replaces no atom, so a slow reaction with the film could end lower. A charge has values only if r²SCAN leaves no loose electron, hole or spin in the film in at least half of the cells, though the film's own bonds may take up or give a pair of electrons. A level under 0 or over the gap lies in a band. Two of the film's atoms count as bonded up to 0.33 Å over their covalent radii's sum, unless both are Si, Ge, B or P and they share two or more N, O or C neighbours. A bond is listed as broken or made only if their distance also changes by over 0.5 Å, and a metal's contacts with metals, Si or Ge aren't listed.", "stablest_charge_at_mid-gap": {"r²SCAN": "+3", "r²SCAN+rVV10": "+3", "PBEsol": "+3", "HSE06": "+2", "DD-PBE0": "+2"}, "its_mean_energy_of_solution_eV": {"from_its_crystal": {"r²SCAN": -1.25, "r²SCAN+rVV10": -1.35}, "from_the_free_atom": {"r²SCAN": -5.88, "r²SCAN+rVV10": -6.24, "PBEsol": -5.85, "HSE06": -5.8, "DD-PBE0": -5.77}}, "references'_moments_μB": {"the_free_atom": 4.0, "an_atom_of_its_crystal": {"r²SCAN": 2.6, "r²SCAN+rVV10": 2.6, "PBEsol": 2.1}}, "mean_charge_levels_over_the_valence_edge_eV": {"r²SCAN": {"+3/+2": 1.91, "+2/+1": 3.16}, "r²SCAN+rVV10": {"+3/+2": 1.91, "+2/+1": 3.14}, "PBEsol": {"+3/+2": 1.68, "+2/+1": 2.58}, "HSE06": {"+3/+2": 2.32, "+2/+1": 4.24}, "DD-PBE0": {"+3/+2": 2.6, "+2/+1": 4.47}}, "methods_agree_on": {"the_stablest_charge": false, "the_sign_from_its_crystal": true, "the_sign_from_the_free_atom": true}, "by_charge": {"+1": {"mean_from_its_crystal_eV": {"r²SCAN": 0.08, "r²SCAN+rVV10": -0.03, "PBEsol": 0.79}, "mean_from_the_free_atom_eV": {"r²SCAN": -4.54, "r²SCAN+rVV10": -4.91, "PBEsol": -4.87, "HSE06": -3.97, "DD-PBE0": -3.99}, "r²SCAN_lowest_sites": {"cell 1": {"from_its_crystal_eV": 0.0, "charge_correction_in_that_eV": 0.1, "film's_bonds_changed": "none", "neighbours_Å": "O 1.97, O 1.98, O 2.06, O 2.06", "guest's_Bader_charge_e": 1.19, "cell's_moment_μB": 3.0, "guest's_Hirshfeld_moment_μB": 3.22, "highest_filled_level": {"over_the_film's_valence_edge_eV": 2.58, "share_on_the_guest": 0.51}, "atoms_within_3.6_Å_of_the_guest_xyz": "O -0.93 -0.90 -1.49; O 0.64 1.71 0.78; O 1.53 -1.35 -0.28; O -0.13 -0.38 2.03; Ta 0.87 -1.47 -2.11; O -1.00 2.25 -1.26; Ta -2.12 -0.75 1.85; Ta 0.91 1.20 2.63; O 1.68 2.08 -1.64; O -2.29 1.17 1.80; O -1.61 -2.48 1.06; Ta 0.59 3.28 -0.53; O 1.64 -0.16 -3.09"}, "cell 2": {"from_its_crystal_eV": 0.23, "charge_correction_in_that_eV": 0.12, "film's_bonds_changed": {"broken": {"Ta–O": 4}, "made": {"Ta–O": 5}}, "neighbours_Å": "O 1.88, O 1.97, O 2.25, O 2.25, O 2.31", "guest's_Bader_charge_e": 1.43, "cell's_moment_μB": 3.0, "guest's_Hirshfeld_moment_μB": 3.52, "atoms_within_3.6_Å_of_the_guest_xyz": "O 0.73 -1.57 0.73; O -1.45 0.65 -1.16; O 0.61 2.01 -0.80; O -0.86 1.35 1.58; O -1.82 -1.10 0.91; O 2.91 0.76 -0.16; O 1.58 0.17 2.57; Ta -1.34 -2.90 0.40; Ta -1.13 2.75 -1.36; Ta 0.48 1.73 2.79; Ta -2.47 0.10 2.28; O 1.59 -1.43 -2.76; O -2.58 -1.94 -1.37; O 1.87 2.52 1.64; Ta -3.36 0.16 -1.22"}, "cell 3": {"from_its_crystal_eV": 0.02, "charge_correction_in_that_eV": 0.12, "film's_bonds_changed": {"broken": {"Ta–O": 1}, "made": {"Ta–O": 1}}, "neighbours_Å": "O 1.83, O 1.84, O 2.04", "guest's_Bader_charge_e": 1.09, "cell's_moment_μB": 3.0, "guest's_Hirshfeld_moment_μB": 3.07, "highest_filled_level": {"over_the_film's_valence_edge_eV": 2.23, "share_on_the_guest": 0.85}, "atoms_within_3.6_Å_of_the_guest_xyz": "O 0.12 0.93 1.58; O -0.26 -1.54 -0.98; O -0.64 1.07 -1.61; O 1.88 1.65 -0.75; Ta -1.15 -0.29 2.55; O 0.39 -1.60 2.37; Ta -2.13 -2.09 -0.17; O 1.70 -0.38 -2.53; O 3.09 -0.61 0.28; Ta 0.95 1.64 -2.60; Ta 0.86 -2.14 -2.46; O -2.77 -0.91 -1.71; O -2.52 -1.56 1.72; O -2.51 1.00 2.23; O -3.08 1.61 -0.50; Ta -2.53 1.13 -2.20"}}}, "+2": {"mean_from_its_crystal_eV": {"r²SCAN": -1.21, "r²SCAN+rVV10": -1.3, "PBEsol": -0.15}, "mean_from_the_free_atom_eV": {"r²SCAN": -5.83, "r²SCAN+rVV10": -6.19, "PBEsol": -5.81, "HSE06": -5.8, "DD-PBE0": -5.77}, "r²SCAN_lowest_sites": {"cell 1": {"from_its_crystal_eV": -1.26, "charge_correction_in_that_eV": 0.31, "film's_bonds_changed": "none", "neighbours_Å": "O 1.91, O 1.99, O 2.01, O 2.15, O 2.43", "guest's_Bader_charge_e": 1.47, "cell's_moment_μB": 4.0, "guest's_Hirshfeld_moment_μB": 3.58, "highest_filled_level": {"over_the_film's_valence_edge_eV": 2.04, "share_on_the_guest": 0.83}, "atoms_within_3.6_Å_of_the_guest_xyz": "O -0.39 -1.79 -0.55; O -1.51 1.11 0.66; O 1.87 0.72 0.21; O -0.44 1.28 -1.67; O 0.42 0.05 2.39; Ta -1.39 0.52 2.47; Ta -1.65 2.64 -0.69; O -2.42 -1.02 1.91; O 0.22 3.26 -0.19; Ta 2.42 0.46 2.20; Ta -1.30 -2.13 -2.25; O 2.01 0.45 -2.66; O -0.59 -0.81 -3.26; Ta 3.09 0.75 -1.25; O 2.65 -1.48 1.65"}, "cell 2": {"from_its_crystal_eV": -1.05, "charge_correction_in_that_eV": 0.3, "film's_bonds_changed": {"broken": {"Ta–O": 6}, "made": {"Ta–O": 6}}, "neighbours_Å": "O 2.04, O 2.05, O 2.17, O 2.31, O 2.33, O 2.38", "guest's_Bader_charge_e": 1.51, "cell's_moment_μB": 4.0, "guest's_Hirshfeld_moment_μB": 3.65, "highest_filled_level": {"over_the_film's_valence_edge_eV": 2.19, "share_on_the_guest": 0.89}}, "cell 3": {"charge_correction_in_that_eV": 0.34, "film's_bonds_changed": "none", "neighbours_Å": "O 1.93, O 1.97, O 2.05, O 2.22, O 2.28, O 2.55", "guest's_Bader_charge_e": 1.51, "cell's_moment_μB": 4.0, "guest's_Hirshfeld_moment_μB": 3.6, "highest_filled_level": {"over_the_film's_valence_edge_eV": 2.23, "share_on_the_guest": 0.81}, "atoms_within_3.6_Å_of_the_guest_xyz": "O -0.24 0.94 1.68; O -0.52 -1.67 -0.91; O -1.06 0.92 -1.50; O 2.11 -0.65 0.23; O 1.41 1.66 -0.68; O -2.02 -1.12 1.09; O 1.28 -0.49 -2.49; Ta 0.54 1.50 -2.55; Ta -1.48 -0.24 2.68; O 0.08 -1.61 2.68; Ta 2.84 1.32 0.42; Ta 0.44 -2.30 -2.40; Ta -2.53 -2.34 -0.28; O 2.43 1.04 2.24"}}}, "+3": {"mean_from_its_crystal_eV": {"r²SCAN": -1.25, "r²SCAN+rVV10": -1.35, "PBEsol": -0.19}, "mean_from_the_free_atom_eV": {"r²SCAN": -5.88, "r²SCAN+rVV10": -6.24, "PBEsol": -5.85, "HSE06": -5.71, "DD-PBE0": -5.67}, "r²SCAN_lowest_sites": {"cell 1": {"charge_correction_in_that_eV": 0.63, "film's_bonds_changed": "none", "neighbours_Å": "O 1.87, O 1.87, O 1.90, O 1.90", "guest's_Bader_charge_e": 1.84, "cell's_moment_μB": 5.0, "guest's_Hirshfeld_moment_μB": 4.04, "lowest_empty_level": {"over_the_film's_valence_edge_eV": 1.84, "share_on_the_guest": 0.79}, "atoms_within_3.6_Å_of_the_guest_xyz": "O -1.35 0.93 0.90; O -0.31 -1.81 -0.34; O 1.77 0.51 0.46; O -0.44 1.14 -1.46; O 0.46 -0.07 2.76; Ta -1.66 2.56 -0.42; O 2.01 0.30 -2.33; O 0.23 3.12 0.08; Ta -1.33 0.40 2.81; O -0.55 -0.95 -3.04; Ta -1.26 -2.26 -2.02; Ta 3.12 0.59 -0.95; Ta 0.25 0.95 -3.28; O -2.41 -1.06 2.20; Ta 2.44 0.33 2.47"}, "cell 2": {"from_its_crystal_eV": -1.04, "charge_correction_in_that_eV": 0.57, "film's_bonds_changed": {"broken": {"Ta–O": 6}, "made": {"Ta–O": 6}}, "neighbours_Å": "O 1.96, O 2.01, O 2.04, O 2.05, O 2.20, O 2.23", "guest's_Bader_charge_e": 1.9, "cell's_moment_μB": 5.0, "guest's_Hirshfeld_moment_μB": 4.13, "lowest_empty_level": {"over_the_film's_valence_edge_eV": 1.7, "share_on_the_guest": 0.86}, "atoms_within_3.6_Å_of_the_guest_xyz": "O 0.54 -1.88 0.02; O -1.37 0.53 -1.37; O -1.64 -1.05 0.62; O -0.78 1.28 1.41; O 1.40 0.02 1.70; O 0.64 1.85 -1.07; O 2.96 0.68 -0.60; Ta 0.71 1.74 2.53; Ta -2.47 0.07 2.01; Ta -1.11 2.60 -1.64; Ta -1.44 -2.97 0.14; O 1.89 2.54 1.21; O -0.91 -0.44 3.27"}, "cell 3": {"from_its_crystal_eV": -1.4, "charge_correction_in_that_eV": 0.71, "film's_bonds_changed": "none", "neighbours_Å": "O 1.90, O 1.91, O 1.97, O 2.10, O 2.19, O 2.28", "guest's_Bader_charge_e": 1.9, "cell's_moment_μB": 5.0, "guest's_Hirshfeld_moment_μB": 4.1, "highest_filled_level": {"over_the_film's_valence_edge_eV": -0.35, "share_on_the_guest": 0.24}, "lowest_empty_level": {"over_the_film's_valence_edge_eV": 1.77, "share_on_the_guest": 0.82}, "atoms_within_3.6_Å_of_the_guest_xyz": "O -0.40 -1.61 -0.93; O -0.10 0.93 1.67; O -0.93 0.94 -1.46; O 2.00 -0.57 0.28; O -1.78 -0.87 0.92; O 1.39 1.68 -0.66; O 1.37 -0.42 -2.51; Ta -1.41 -0.18 2.70; Ta 0.63 1.60 -2.58; O 0.09 -1.61 2.66; Ta 2.88 1.41 0.41; Ta -2.44 -2.25 -0.27; Ta 0.55 -2.25 -2.45; O 2.55 1.13 2.25"}}}}, "charges_with_no_value": {"−1": "In r²SCAN an electron lies in the film, away from the guest, in most or all of the cells.", "0": "In r²SCAN an electron lies in the film, away from the guest, in most or all of the cells."}, "doubts": ["Some of these results are doubtful; see the notes after them."], "notes_on_the_results": {"doubts": ["At charge +1 in cell 1, the program questions the state or energy in HSE06 and DD-PBE0 (changed_orbitals).", "At charge +1 in cell 2, in r²SCAN, r²SCAN+rVV10, HSE06 and DD-PBE0, an electron lies in the film, away from the guest."]}, "run_times": ["the guest's starting places, by geometry alone, 3 runs: 4 to 5 s each on 4 vCPUs (AMD EPYC 9755).", "relaxations with a learned potential, and not DFT, 30 runs (106 atoms): 4 to 16 s each on one shared H100.", "relaxations at each charge, in r²SCAN at the searches' cutoff, in our DFT code, 3 runs (106 atoms): 227 to 340 s each on one H100.", "relaxations at each charge, in r²SCAN at the searches' cutoff, in our DFT code, 9 runs (106 atoms): 819 to 4,114 s each on 4 vCPUs (AMD EPYC 9755).", "single points in r²SCAN, then r²SCAN+rVV10, then PBEsol, with the search for lower states, in our DFT code, 12 runs (105 to 106 atoms): 105 to 1,014 s each on 8 vCPUs (AMD EPYC, AMD EPYC 9755).", "single points in HSE06, then DD-PBE0, with the search for lower states, in our DFT code, 3 runs (105 atoms): 15 to 18 s each on one H200.", "relaxations of the film with the guest taken out, in r²SCAN at the searches' cutoff, in our DFT code, 7 runs (105 atoms): 198 to 715 s each on 4 vCPUs (AMD EPYC 9755).", "single points in HSE06, then DD-PBE0, with the search for lower states, in our DFT code, 3 runs (106 atoms): 1,165 to 2,684 s each on 16 vCPUs (AMD EPYC 9755, Intel Xeon 6975P-C, Intel Xeon Platinum 8488C).", "single points in r²SCAN, with the search for lower states, in our DFT code, 5 runs (105 atoms): 112 to 373 s each on 8 vCPUs (AMD EPYC 9755).", "single points in HSE06, then DD-PBE0, with the search for lower states, in our DFT code, 6 runs (106 atoms): 35 to 57 s each on one H100.", "the free atom in r²SCAN, in our DFT code (1 atoms): 56 s on 8 vCPUs (AMD EPYC).", "the free atom in r²SCAN+rVV10, in our DFT code (1 atoms): 90 s on 8 vCPUs (AMD EPYC).", "the free atom in PBEsol, in our DFT code (1 atoms): 75 s on 8 vCPUs (AMD EPYC).", "the free atom in HSE06, in our DFT code (1 atoms): 60 s on 8 vCPUs (AMD EPYC).", "the free atom in DD-PBE0, in our DFT code (1 atoms): 337 s on 8 vCPUs (Intel Xeon).", "the guest's own crystal, relaxed in r²SCAN, in our DFT code (1 atoms): 8 s on 8 vCPUs (AMD EPYC).", "the guest's own crystal, relaxed in r²SCAN+rVV10, in our DFT code (1 atoms): 10 s on 8 vCPUs (AMD EPYC).", "the guest's own crystal, relaxed in PBEsol, in our DFT code (1 atoms): 7 s on 8 vCPUs (AMD EPYC)."]}